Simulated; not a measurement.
{"material": "amorphous SiO₂/largely crystalline HfO₂ with an oxide layer of 50% Ca and 50% V", "family": "dipole layers between amorphous silica and largely crystalline hafnia", "design": {"dopant": "V", "codopant": "Ca", "share": 50}, "added_cations_1e14_per_cm2": {"Ca": 3.63, "V": 3.63}, "method": "Learned potentials made this structure. NEP89 quenched the two films, and PET-MAD relaxed them, and then, with every mass set to 25 u, melted the middle of the stack at 5000 K, held it at 3200 K for 4.5 ps, cooled it to 1400 K in 9 ps and then to 100 K, and relaxed it. r²SCAN at 500 eV (PAW, Γ point, dipole correction) then relaxed it for up to 12 steps, towards 0.12 eV/Å. Atoms tagged 0 stayed where the potentials put them, and those tagged 2 moved as one body. The undoped stacks' and crystalline oxides' values were calculated beforehand in the DFT code, with the same PAW files. A threshold shift is the vacuum step of a blank, which is the same stack with a layer of HfO₂, less this stack's.", "check_against_measurements": "This method missed its check: for six elements, differences between mean shifts were 0.32 V off, where 0.25 was allowed and predicting no change gives 0.44. That supports a large change's direction, and not its size. The other quantities are unchecked. No measured shift was compared for Ca. No measured shift was compared for V.", "limits": "There is no silicon channel, gate metal or fixed charge, and the layer was put at the interface by hand. The potentials have no explicit long-range electrostatics. PET-MAD's energies favour large dipoles more than r²SCAN's do, so it probably exaggerates differences between layers. The slab's free faces can set its gap. The melt's height is fixed by an assumed volume for each oxide, which the added thickness mostly repeats.", "note": "This is one small glass. Its step scatters from glass to glass by 0.6 to 1.2 V, depending on the layer, so only the mean of many is a prediction. A state's shares are as the DFT code divides it among the atoms, and another division would give other shares.", "zero_of_the_shifts": "The blank only adds HfO₂ to HfO₂, which should shift nothing, yet its vacuum step lies 0.26 ± 0.05 V from that of the stack with no layer, for an unknown cause. So the zero of these shifts is unsure by about that much, and those from the blank were mostly more negative than the measured ones.", "threshold_shift_of_all_cells_V": {"mean": -0.454, "standard_error": 0.074, "cells": 126, "mean_from_the_stack_with_no_layer": -0.197}, "r2SCAN": {"vacuum_step_hafnia_less_silica_eV": 1.0, "slab_gap_eV": 1.43, "highest_filled_state_shares": {"Si": 0.0, "O": 0.93, "Hf": 0.06, "V": 0.0, "Ca": 0.01}, "lowest_empty_state_shares": {"Si": 0.0, "O": 0.25, "Hf": 0.03, "V": 0.72, "Ca": 0.01}, "threshold_shift_V": -1.396, "largest_force_left_eV_per_angstrom": 0.328, "dopants": {"Ca": {"effective_coordination_number": 5.46, "oxygen_bond_angstrom": 2.392, "share_of_its_oxygens_on_Si": 0.36, "share_of_its_oxygens_on_Hf": 0.86}, "V": {"effective_coordination_number": 4.17, "oxygen_bond_angstrom": 1.756, "share_of_its_oxygens_on_Si": 0.2, "share_of_its_oxygens_on_Hf": 0.75}}, "Si_O_Si_bridges": 41, "oxygens_on_one_Si": 14, "O_O_bonds": 0}, "structure_from_the_learned_potentials": {"cell_angstrom": [10.5, 10.5, 30.0], "elements": "Si O O Si Si Si Si O O Si Si O Si O O O O O O Si O O Si O O O O Si O Si O Si O O O O O O Si O O O Si O Si O Si Si O Si O Si Si O O Si O O O O O O O Si O Si O O O O O O O O O O Hf O O O O O O Hf Hf O Hf Hf Hf Hf O Hf O O Hf Hf Hf O O O O O O Hf Hf O O O O O O O Hf O O Hf O O O O O Hf O Hf O O O O O O O Hf O Hf O Hf Hf O O O Hf O Hf Hf V Ca O O Ca O V O O O O O V O V Ca O Ca O O O O", "tags": "1110011111001010100011011001101010001010101110000111001010011011011101011112112112111111121112112111212211211121221112212111221212211211211122111111111111111111111111", "positions_angstrom": [[9.194, 0.26, 13.562], [3.971, 4.074, 10.74], [8.792, 3.179, 15.307], [3.596, 3.694, 6.542], [5.059, 10.08, 8.362], [7.651, 2.855, 12.538], [1.122, 8.071, 17.043], [10.002, 10.096, 12.301], [0.309, 4.548, 11.365], [3.213, 1.211, 13.552], [6.963, 6.134, 8.13], [6.933, 4.547, 8.42], [10.471, 9.71, 10.824], [4.485, 0.013, 5.152], [8.149, 1.339, 12.886], [4.47, 0.942, 7.666], [1.642, 9.944, 10.698], [0.477, 1.61, 7.809], [4.698, 9.013, 7.214], [1.615, 8.083, 7.001], [3.082, 5.432, 12.868], [10.356, 5.907, 9.235], [4.222, 6.594, 6.495], [7.097, 8.202, 16.333], [7.532, 3.204, 10.919], [10.227, 4.294, 7.152], [6.672, 10.283, 8.529], [5.691, 7.589, 12.236], [3.482, 0.868, 11.993], [5.058, 1.201, 6.149], [8.809, 3.914, 12.931], [3.952, 9.093, 5.751], [9.948, 0.136, 9.62], [4.401, 7.62, 5.214], [2.312, 8.982, 5.792], [0.42, 6.954, 6.929], [10.197, 7.942, 17.799], [8.428, 6.353, 7.427], [4.08, 2.998, 9.51], [5.656, 6.439, 7.238], [2.27, 7.189, 17.877], [4.059, 3.789, 8.09], [3.033, 0.341, 10.512], [3.01, 1.769, 9.712], [7.049, 3.147, 9.349], [4.502, 2.638, 5.698], [7.608, 0.792, 7.63], [0.862, 3.185, 7.626], [8.03, 2.126, 8.501], [8.19, 7.48, 10.689], [2.356, 10.396, 14.06], [0.998, 5.046, 9.991], [9.959, 5.845, 7.668], [2.048, 3.235, 6.526], [9.604, 8.304, 10.54], [10.395, 0.1, 8.063], [7.23, 7.075, 9.436], [1.39, 3.783, 9.053], [3.802, 5.15, 5.894], [4.182, 9.926, 9.746], [4.652, 8.819, 12.574], [8.996, 0.065, 7.201], [2.059, 7.871, 13.012], [3.543, 5.541, 11.306], [0.916, 9.347, 7.802], [9.602, 5.114, 12.271], [5.602, 2.444, 9.545], [7.074, 8.249, 11.615], [6.688, 1.162, 6.314], [2.276, 5.972, 10.371], [2.917, 7.122, 7.41], [8.581, 6.135, 11.535], [4.242, 9.842, 19.533], [1.662, 9.612, 16.984], [7.237, 10.001, 18.215], [6.915, 0.261, 24.848], [6.329, 6.357, 17.039], [9.316, 10.144, 20.157], [8.845, 6.037, 23.208], [1.686, 3.36, 20.198], [0.934, 7.492, 15.549], [10.109, 3.997, 22.467], [3.571, 5.562, 19.916], [5.81, 2.309, 15.417], [1.576, 6.253, 14.156], [8.189, 2.845, 17.874], [8.93, 1.018, 18.888], [5.662, 6.002, 20.116], [0.396, 2.292, 21.563], [5.442, 5.837, 23.718], [9.31, 7.408, 20.93], [5.767, 2.383, 21.845], [1.576, 0.685, 20.796], [3.755, 9.428, 23.676], [6.231, 9.995, 20.023], [0.02, 5.922, 21.947], [7.781, 7.615, 22.502], [4.089, 2.111, 20.754], [4.643, 6.127, 16.093], [9.65, 2.621, 19.995], [6.827, 4.838, 24.692], [6.899, 1.493, 19.839], [0.547, 7.538, 22.972], [5.675, 9.88, 23.658], [3.215, 8.022, 19.718], [6.724, 8.272, 20.779], [7.589, 2.704, 22.758], [4.012, 7.622, 21.464], [6.441, 6.042, 21.983], [9.258, 0.097, 16.922], [2.167, 2.5, 22.593], [6.596, 0.385, 15.816], [2.919, 0.572, 22.42], [6.24, 7.908, 23.828], [8.48, 9.602, 14.479], [9.371, 6.647, 19.002], [4.981, 7.314, 18.536], [6.56, 0.293, 22.04], [4.801, 4.124, 22.694], [0.062, 5.366, 19.907], [3.688, 6.569, 24.22], [3.071, 4.093, 21.515], [0.386, 1.6, 18.14], [6.276, 3.033, 18.538], [8.723, 9.294, 23.119], [10.067, 0.829, 22.563], [0.689, 2.958, 15.971], [9.079, 2.424, 24.797], [8.002, 5.83, 15.898], [2.015, 5.663, 22.185], [4.635, 1.315, 23.244], [0.401, 3.645, 18.641], [7.426, 6.166, 18.845], [8.357, 0.953, 23.678], [5.198, 1.77, 17.457], [10.471, 9.337, 21.68], [8.481, 4.08, 23.893], [1.438, 8.319, 20.43], [2.343, 3.806, 17.774], [6.093, 3.956, 20.381], [2.638, 7.696, 22.976], [1.633, 9.627, 22.724], [0.649, 0.818, 16.26], [3.444, 5.485, 17.619], [8.427, 4.16, 16.483], [4.963, 5.047, 14.127], [9.754, 4.957, 17.564], [4.827, 6.561, 11.256], [8.281, 7.364, 14.252], [6.578, 3.983, 16.47], [2.34, 3.174, 15.686], [3.728, 8.36, 15.079], [2.408, 2.56, 13.937], [10.306, 0.926, 14.492], [6.371, 3.149, 13.526], [6.19, 6.805, 13.536], [3.239, 8.901, 13.627], [10.233, 5.968, 13.507], [7.698, 9.82, 16.465], [2.791, 1.484, 19.05], [2.618, 1.501, 16.447], [4.1, 10.251, 16.463], [2.28, 5.044, 15.586], [4.572, 1.03, 14.41], [5.276, 4.848, 18.252], [4.221, 3.429, 15.571]]}, "structure_after_r2SCAN": {"cell_angstrom": [10.5, 10.5, 30.0], "elements": "Si O O Si Si Si Si O O Si Si O Si O O O O O O Si O O Si O O O O Si O Si O Si O O O O O O Si O O O Si O Si O Si Si O Si O Si Si O O Si O O O O O O O Si O Si O O O O O O O O O O Hf O O O O O O Hf Hf O Hf Hf Hf Hf O Hf O O Hf Hf Hf O O O O O O Hf Hf O O O O O O O Hf O O Hf O O O O O Hf O Hf O O O O O O O Hf O Hf O Hf Hf O O O Hf O Hf Hf V Ca O O Ca O V O O O O O V O V Ca O Ca O O O O", "tags": "1110011111001010100011011001101010001010101110000111001010011011011101011112112112111111121112112111212211211121221112212111221212211211211122111111111111111111111111", "positions_angstrom": [[9.449, 0.337, 13.571], [4.002, 4.07, 10.712], [9.748, 3.74, 15.104], [3.596, 3.694, 6.542], [5.059, 10.08, 8.362], [7.703, 2.888, 12.574], [1.803, 7.865, 17.084], [10.135, 10.17, 12.253], [0.376, 4.599, 11.38], [3.608, 1.111, 13.6], [6.963, 6.134, 8.13], [6.933, 4.547, 8.42], [10.54, 9.734, 10.79], [4.485, 0.013, 5.152], [8.38, 1.449, 12.978], [4.47, 0.942, 7.666], [1.696, 9.941, 10.628], [0.477, 1.61, 7.809], [4.698, 9.013, 7.214], [1.615, 8.083, 7.001], [3.228, 5.624, 12.718], [10.366, 5.906, 9.229], [4.222, 6.594, 6.495], [7.204, 8.342, 16.004], [7.563, 3.166, 10.926], [10.227, 4.294, 7.152], [6.672, 10.283, 8.529], [5.733, 7.523, 12.042], [3.596, 0.673, 12.029], [5.058, 1.201, 6.149], [8.764, 4.059, 12.906], [3.952, 9.093, 5.751], [9.969, 0.167, 9.614], [4.401, 7.62, 5.214], [2.312, 8.982, 5.792], [0.42, 6.954, 6.929], [10.938, 7.849, 17.929], [8.428, 6.353, 7.427], [4.112, 2.987, 9.506], [5.656, 6.439, 7.238], [2.991, 6.964, 17.815], [4.059, 3.789, 8.09], [3.094, 0.309, 10.524], [3.06, 1.762, 9.78], [7.07, 3.147, 9.366], [4.502, 2.638, 5.698], [7.608, 0.792, 7.63], [0.862, 3.185, 7.626], [8.03, 2.126, 8.501], [8.253, 7.521, 10.632], [2.65, 10.377, 14.214], [1.029, 5.063, 9.976], [9.959, 5.845, 7.668], [2.048, 3.235, 6.526], [9.665, 8.34, 10.5], [10.395, 0.1, 8.063], [7.265, 7.111, 9.4], [1.39, 3.783, 9.053], [3.802, 5.15, 5.894], [4.211, 9.897, 9.731], [4.637, 8.71, 12.314], [8.996, 0.065, 7.201], [1.928, 7.976, 12.846], [3.636, 5.588, 11.156], [0.916, 9.347, 7.802], [9.652, 5.192, 12.261], [5.627, 2.433, 9.53], [7.135, 8.279, 11.561], [6.688, 1.162, 6.314], [2.333, 5.982, 10.248], [2.917, 7.122, 7.41], [8.647, 6.178, 11.458], [4.839, 9.625, 20.01], [2.355, 9.404, 16.924], [7.799, 9.721, 18.128], [7.629, -0.046, 24.756], [6.806, 6.641, 17.095], [9.996, 9.818, 20.082], [9.559, 5.73, 23.115], [2.279, 3.114, 20.054], [1.387, 7.328, 15.618], [10.823, 3.69, 22.374], [4.312, 5.262, 19.688], [5.966, 2.268, 15.521], [1.694, 6.257, 14.038], [9.129, 2.906, 17.902], [9.584, 0.677, 18.85], [6.4, 5.829, 20.085], [1.101, 1.987, 21.475], [6.157, 5.53, 23.625], [10.025, 7.165, 20.905], [6.462, 2.154, 21.769], [2.309, 0.432, 20.704], [4.47, 9.122, 23.583], [6.865, 9.699, 20.02], [0.728, 5.609, 21.876], [8.496, 7.308, 22.409], [4.803, 2.029, 20.623], [5.15, 6.212, 16.147], [10.255, 2.232, 20.004], [7.541, 4.532, 24.599], [7.598, 1.226, 19.681], [1.261, 7.231, 22.879], [6.389, 9.573, 23.565], [3.893, 7.747, 19.729], [7.388, 7.986, 20.761], [8.303, 2.397, 22.666], [4.764, 7.118, 21.383], [7.203, 5.712, 21.903], [9.818, -0.171, 16.816], [2.881, 2.193, 22.5], [7.224, 0.6, 15.893], [3.633, 0.265, 22.328], [6.955, 7.601, 23.735], [8.764, 9.607, 14.418], [10.027, 6.488, 18.969], [5.702, 7.401, 18.64], [7.275, -0.014, 21.948], [5.515, 3.817, 22.602], [0.536, 5.031, 19.862], [4.403, 6.262, 24.127], [3.731, 3.744, 21.401], [0.998, 1.289, 18.063], [7.079, 2.854, 18.448], [9.438, 8.988, 23.026], [10.782, 0.522, 22.47], [1.099, 2.704, 16.0], [9.794, 2.117, 24.705], [8.289, 5.852, 15.891], [2.73, 5.356, 22.093], [5.35, 1.008, 23.152], [0.731, 3.401, 18.566], [8.078, 6.225, 18.784], [9.071, 0.646, 23.586], [5.641, 1.711, 17.553], [11.147, 9.024, 21.665], [9.196, 3.773, 23.8], [2.131, 7.951, 20.448], [2.672, 3.74, 17.611], [6.859, 3.764, 20.232], [3.353, 7.389, 22.883], [2.348, 9.32, 22.631], [1.203, 0.583, 16.156], [4.158, 5.13, 17.587], [9.033, 4.28, 16.376], [4.944, 5.055, 14.174], [10.378, 4.999, 17.443], [4.947, 6.548, 10.952], [8.243, 7.387, 14.091], [7.404, 3.359, 16.3], [2.683, 3.133, 15.755], [3.804, 8.029, 14.696], [3.086, 2.583, 13.941], [10.626, 0.904, 14.487], [6.407, 3.119, 13.537], [6.193, 6.708, 13.329], [3.254, 8.841, 13.395], [10.293, 6.094, 13.451], [8.157, 9.821, 16.349], [3.421, 1.334, 18.943], [3.164, 1.378, 16.306], [4.494, 9.899, 16.136], [2.552, 4.845, 15.161], [5.013, 0.774, 14.343], [6.152, 4.783, 18.047], [4.617, 3.652, 15.992]]}, "run_times": ["melt and quench of 2 cells with the learned potential PET-MAD, 64 runs (166 atoms): 2,355 to 5,177 s each on 4 vCPUs (AMD EPYC, Intel Xeon).", "r²SCAN relaxation, 128 runs (166 atoms): 123 to 894 s each on 16 vCPUs (AMD EPYC, Intel Xeon).", "HSE06 single point, 4 runs (166 atoms): 862 to 1,132 s each on 16 vCPUs (Intel Xeon)."]}